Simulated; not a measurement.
{"formula": "RhSbP", "space_group": "P2_1/c", "property": "point defect", "of": {"defect": "As on P's site"}, "method": {"name": "r²SCAN supercell at one k-point, searched from several starting structures in PBEsol, corrected for its size, and set against HSE06's band edges", "program": "VASP 6.6.1, with our DFT code for the band edges and the permittivity, and pydefect 0.10.1 for the correction"}, "notes": ["Charges from +2 to −2 were calculated, in a supercell of 72 atoms whose images lie 11.5 Å apart. There, at one mean-value k-point, away from Γ, VASP relaxed 15 defect structures with PBEsol, and then, with r²SCAN, the best at each charge that the defect held. A relaxation stops, often at its first step in the second functional, once it is predicted to gain under 4 meV more in the first or 8 meV in the second, and that gain is counted. One that runs out of steps may have up to 50 meV left. The size correction (after Kumagai and Oba) uses a static permittivity of 30 to 32 by axis.", "An electron that might trap itself beside it wasn't sought. Only the nearest neighbours are listed, so longer bonds may be left out."], "caution": "The crystal's structure or ground state is in some doubt; see the notes after the results.", "values": {"host_band_gap_eV": 0.73, "stable_charges": [0], "transition_levels": [], "formation_energy_with_fermi_level_at_valence_band_top_eV": {"0": 0.11}, "formation_energy_with_fermi_level_in_mid_gap_eV": 0.11, "growth_for_these_energies": {"favours_the_defect": "most", "chemical_potentials_from_elements_at_0_K_eV": {"As": -0.38, "P": -0.58}, "in_equilibrium_with": ["solid RhSbAs from the Materials Project"]}}, "structure": {"cell": {"a": 6.239, "b": 6.199, "c": 6.256, "beta": 113.52}, "sites": [["Rh", "4e", 0.2058, 0.0158, 0.2032], ["Sb", "4e", 0.3421, 0.6237, 0.1402], ["P", "4e", 0.1488, 0.1364, 0.8273]], "relaxed_in": "r²SCAN", "starting_structure": "a calculated one from the Alexandria database"}, "ground_state": {"method": "r²SCAN", "program": "our DFT code", "energy_above_hull_meV_per_atom": 0, "magnetic_order": "none"}, "notes_on_the_results": {"notes": ["Aligned by the mean electrostatic potential, HSE06's valence-band top lies 0.20 eV below r²SCAN's, and its conduction-band bottom 0.03 eV below r²SCAN's, whose gap is 0.56 eV with the supercell's settings. These values leave out spin–orbit coupling, which narrows the ground state's gap by 0.04 eV. Unless it is said below, a deep level stays put while those edges move, so its depth changes by that edge's shift.", "The defect is neutral at every Fermi level, with no level in the gap.", "At a charge of 0, it has 3 Rh at 2.43 Å and 1 Sb at 2.62 Å, where P had 3 Rh at 2.35 Å and 1 Sb at 2.56 Å.", "The remaining notes are on the crystal's structure and ground state.", "Without spin–orbit coupling, a narrow gap in r²SCAN of a compound of Sb, Te, Hg or Tl can be too wide as well as too narrow."], "on_the_method": {"known_error": "This sort of defect wasn't checked systematically, but donors' levels deeper than 0.1 eV were 0.4 eV from measured ones on average, and anion vacancies' 0.6 eV; formation energies were 0.5 eV off for Schottky and Frenkel pairs, nearly all in halides, and a like calculation of neutral oxygen vacancies was 0.8 eV off."}}, "run_times": {"this_property": ["Our DFT code, r²SCAN single point (12 atoms, 48 k-points): 12 s on 4 vCPUs (AMD EPYC).", "Our DFT code, HSE06 single point with band energies (12 atoms, 72 k-points, bands at 8 k-points): 3.5 min on 16 vCPUs (AMD EPYC).", "Our DFT code, r²SCAN single point with band energies (12 atoms, 96 k-points, bands at 4 k-points): 10 s on 4 vCPUs (AMD EPYC).", "Our DFT code, r²SCAN DFPT Γ-point phonons, permittivity and Born charges with their ground state (12 atoms, 180 k-points, 900-point k-mesh for the density and further k-points of its own for the field's response): 3.4 min on 16 vCPUs (AMD EPYC).", "pydefect, finite-size charge corrections, 12 runs: 2 to 3 s each on 4 vCPUs (AMD EPYC), summing to 30 s.", "Its runs, timed or not, include those on the perfect crystal, and any on an element, but not those behind its hull of competing phases."]}}